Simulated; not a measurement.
{"fragment": "CHCF2", "formula": "C2HF2", "face": "Rh(100)", "about": "Part of a network of reactions for the thermal atomic layer deposition of Rh on itself. The slab was cut from the crystal at rev-vdW-DF2's lattice (a = 3.811 Å), and is 7.6 Å thick, with its lowest 60% of atoms held. In rev-vdW-DF2 its surface energy is 14% above that of the lowest face that was tried, (111). In rev-vdW-DF2's tests of this slab with Cl, CO and an adatom, a finer k-mesh than the energies' moved an energy of adsorption by up to 0.01 eV (0.6%), a wider cell (where the site was the same) by 0.007 eV (0.4%), and more held layers by 0.02 eV (1.1%), where the percentages are of those energies' mean size.", "method": "Plane-wave PAW DFT. rev-vdW-DF2 made the structures and vibrations, from starts that learned potentials proposed, and r²SCAN+rVV10, optB88-vdW and RPBE are single points on those structures. optB88-vdW is close kin to rev-vdW-DF2, so their agreement shows little, and RPBE has no dispersion, so it binds large fragments too weakly. A star marks what is adsorbed. Each fragment is alone in its cell on a clean face, where a film that grows is crowded and rough. Energies are electronic, with no zero-point energy unless they say so. The slab is Rh80, with its lowest 48 atoms held, in a cell of 1.16 nm² by 25 Å, with a dipole correction. Its k-mesh is 2×2 shifted for structures and 3×3 for energies, which are extrapolated from a Gaussian smearing of 0.2 eV. Each energy had a search for lower electronic states. rev-vdW-DF2's also tested for a magnet, and the other methods have spin only where it found one. Free molecules and solids were relaxed in rev-vdW-DF2 too, in cells and meshes of their own, and each method has one cutoff for them and the slab. Atoms count as bonded within 1.22 times the sum of their covalent radii plus 0.1 Å, and hollows of different stacking aren't told apart. Wavenumbers are with the slab held still, so by the reduced mass the stretch of a bond to one of its atoms is too low, by up to about half where that atom is much the lighter.", "search": "The learned potential PET-MAD relaxed 112 starts, which were made by docking it at random sites. It then tried 64 changes to the lowest. Another learned potential relaxed 144 more starts. DFT relaxed 3 of the proposed structures.", "known_errors": ["Against 9 binding energies of H, O and small molecules on Ru, Rh and Ir, derived from measurements, the mean absolute error was 0.33 eV (29% of the mean size) in rev-vdW-DF2, 0.49 (43%) in r²SCAN+rVV10, 0.33 (29%) in optB88-vdW and 0.29 (25%) in RPBE. In rev-vdW-DF2, all of them were too strong. RPBE's error is mostly that of NH₃ and two alkanes, which it binds too weakly or not at all. In rev-vdW-DF2, 7 differences between them of over 0.2 eV (0.61 on average) were 25% off, and 100% had the right sign. So rev-vdW-DF2 missed our pass mark (0.2 eV and 25%, with differences under 50% off and 85% right in sign). Trends between faces are barely tested. No measured case had a halogen, a precursor or a large ligand, or was on Mo or a compound.", "A random 75 early fragments were searched again, about three times as hard and from another seed. In rev-vdW-DF2 that found a state over 0.1 eV lower (3% of a mean formation energy) in 6 of them, by at most 0.8 eV. The larger ones among them had had about 50 to 65 starts on PET-MAD, where later ones have 112."], "first_starts_that_became_something_else_on_PET-MAD": {"CF2* + CH*": 1}, "formation_energy_eV": {"reaction": "2 CH4(g) + 2 HF(g) → CHCF2* + 4.5 H2(g)", "rev-vdW-DF2": 2.82, "r²SCAN+rVV10": 2.88, "optB88-vdW": 2.78, "RPBE": 3.99, "range": "1.21 eV, 39% of their mean size (0.10 eV without RPBE)", "signs": "agree"}, "in_rev-vdW-DF2": {"bonded": "C to 2 Rh; C to 1 Rh", "bonds_to_the_slab_Å": {"C1–Rh(s)": [2.03, 2.04], "C3–Rh(s)": [2.06]}, "own_bonds_Å": {"C1–H2": 1.11, "C1–C3": 1.48, "C3–F4": 1.38, "C3–F5": 1.43}, "bader_charge_e": -0.48, "bader_charges_e": {"C1": -0.23, "H2": 0.07, "C3": 0.89, "F4": -0.62, "F5": -0.6}, "work_function_eV": {"clean": 5.37, "with_it": 5.54}, "d_band_centre_of_the_bonded_atoms_when_clean_eV": -1.69, "largest_move_of_a_slab_atom_Å": 0.13, "wavenumbers_cm-1": "72 134 168 207 248 408 485 519 635 681 759 914 1050 1096 2928", "poses_and_their_eV_above_it_on_the_structures_mesh": [["C to 2 Rh; C to 1 Rh", 0.0], ["C to 2 Rh; C to 1 Rh", 0.17], ["C to 4 Rh; H to 1 Rh; C to 1 Rh", 0.22]], "structure_Å": "C1 0.00 0.00 1.54; H2 -0.04 -0.68 2.41; C3 0.43 1.38 1.83; F4 1.38 1.44 2.83; F5 -0.63 2.20 2.34; Rh(s) 1.28 -0.53 0.05; Rh(s) -1.38 -0.47 0.11; Rh(s) 1.22 2.17 0.09"}, "run_times": ["a search for a fragment's poses with the learned potential PET-MAD (85 atoms): 332 s on 16 vCPUs (AMD EPYC).", "relaxations with a learned potential, and not DFT (85 atoms): 17 s on one shared H100.", "rev-vdW-DF2 relaxation of a slab, 4 runs (80 to 85 atoms): 67 to 171 s each on 16 vCPUs (AMD EPYC, Intel Xeon).", "rev-vdW-DF2 single point on a slab, with a search for lower electronic states, 3 runs (80 to 85 atoms): 36 to 1,220 s each on 16 vCPUs (AMD EPYC, Intel Xeon).", "r²SCAN+rVV10 single point on a slab, with a search for lower electronic states, 2 runs (80 to 85 atoms): 157 to 374 s each on 16 vCPUs (AMD EPYC, Intel Xeon).", "optB88-vdW single point on a slab, with a search for lower electronic states, 2 runs (80 to 85 atoms): 96 to 129 s each on 16 vCPUs (AMD EPYC, Intel Xeon).", "RPBE single point on a slab, with a search for lower electronic states, 2 runs (80 to 85 atoms): 153 to 183 s each on 16 vCPUs (Intel Xeon).", "rev-vdW-DF2 force constants of an adsorbate by finite differences in the DFT code (85 atoms): 605 s on 16 vCPUs (AMD EPYC)."]}